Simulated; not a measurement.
{"formula": "RbAgTcCl6", "space_group": "P-31c", "property": "Bader charges", "method": {"name": "r²SCAN+rVV10, with Bader's analysis of the density", "program": "our DFT code", "known_error": "In our tests on over 100 crystals, our DFT code's and VASP's mean charges of an element differed by 0.01 e in the median, and by about 0.3 e at most, in perchlorates, where our DFT code's match a calculation with all the electrons."}, "notes": ["A Bader charge is not an oxidation state: in a salt it's usually smaller, and in an alloy it also counts how the atoms share the space.", "Our own script averages the atoms' charges, and gives any maximum of the density on a bond between two like atoms of a non-metal or metalloid to those atoms.", "The remaining notes are on the crystal's structure and ground state.", "Without a U, the gap in r²SCAN+rVV10 of a compound with moments on an open d shell can be several times too narrow.", "r²SCAN+rVV10 can choose the wrong magnetic order, or give one to a crystal that really has none."], "values": {"mean_charges_e": {"Rb": 0.89, "Ag": 0.64, "Tc": 1.74, "Cl": -0.54}, "mean_basin_volumes_Å3": {"Rb": 28.8, "Ag": 19.9, "Tc": 12.4, "Cl": 31.6}}, "structure": {"cell": {"a": 6.756, "c": 13.534}, "sites": [["Rb", "2b", 0, 0, 0], ["Ag", "2c", "1/3", "2/3", 0.25], ["Tc", "2d", "2/3", "1/3", 0.25], ["Cl", "12i", 0.0408, 0.3904, 0.6485]], "relaxed_in": "r²SCAN+rVV10", "starting_structure": "a calculated one from the Alexandria database"}, "ground_state": {"method": "r²SCAN+rVV10", "program": "our DFT code", "energy_above_hull_meV_per_atom": 69, "magnetic_order": "antiferromagnetic"}, "notes_on_the_results": {"notes": ["The basins leave out 6% of the cell, where the density is under 0.001 electrons per bohr³."]}, "run_times": {"this_property": ["Our DFT code, r²SCAN+rVV10 single point with Bader charges (36 atoms, 54 k-points, spin-polarised): 2.8 min on 16 vCPUs (Intel Xeon)."]}}